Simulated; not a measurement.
{"material": "amorphous SiO₂/largely crystalline HfO₂ with an oxide layer of 75% Eu and 25% U", "family": "dipole layers between amorphous silica and largely crystalline hafnia", "design": {"dopant": "Eu", "codopant": "U", "share": 25}, "added_cations_1e14_per_cm2": {"Eu": 5.44, "U": 1.81}, "method": "Learned potentials made this structure. NEP89 quenched the two films, and PET-MAD relaxed them, and then, with every mass set to 25 u, melted the middle of the stack at 5000 K, held it at 3200 K for 4.5 ps, cooled it to 1400 K in 9 ps and then to 100 K, and relaxed it. r²SCAN in VASP at 420 eV (PAW, Γ point, dipole correction) then relaxed it for up to 12 steps, towards 0.12 eV/Å. Atoms tagged 0 stayed where the potentials put them, and those tagged 2 moved as one body. A threshold shift is the vacuum step of a blank, which is the same stack with a layer of HfO₂, less this stack's. The learned potential is poor for open 4f shells, so it melted Y in place of Eu, and only the DFT relaxation tells the two apart. There Eu is trivalent, with its 4f electrons held in the core, so their levels are left out of the gap. Our DFT code has no PAW file of Eu, Gd or Yb with 4f in the core, so VASP calculated these cells. The undoped ones are our DFT code's.", "check_against_measurements": "This method missed its check: for six elements, differences between mean shifts were 0.32 V off, where 0.25 was allowed and predicting no change gives 0.44. That supports a large change's direction, and not its size. The other quantities are unchecked. No measured shift was compared for Eu. No measured shift was compared for U.", "limits": "There is no silicon channel, gate metal or fixed charge, and the layer was put at the interface by hand. The potentials have no explicit long-range electrostatics. PET-MAD's energies favour large dipoles more than r²SCAN's do, so it probably exaggerates differences between layers. The slab's free faces can set its gap. The melt's height is fixed by an assumed volume for each oxide, which the added thickness mostly repeats.", "note": "This is one small glass. Its step scatters from glass to glass by 0.6 to 1.2 V, depending on the layer, so only the mean of many is a prediction. A state's shares are of its weight inside VASP's PAW spheres, and another division would give other shares.", "zero_of_the_shifts": "The blank only adds HfO₂ to HfO₂, which should shift nothing, yet its vacuum step lies 0.26 ± 0.05 V from that of the stack with no layer, for an unknown cause. So the zero of these shifts is unsure by about that much, and those from the blank were mostly more negative than the measured ones.", "threshold_shift_of_all_cells_V": {"mean": -0.337, "standard_error": 0.071, "cells": 123, "mean_from_the_stack_with_no_layer": -0.099}, "r2SCAN": {"vacuum_step_hafnia_less_silica_eV": -0.312, "slab_gap_eV": 1.337, "highest_filled_state_shares": {"O": 0.91, "Si": 0.0, "Hf": 0.05, "U": 0.0, "Eu": 0.05}, "lowest_empty_state_shares": {"O": 0.03, "Si": 0.0, "Hf": 0.0, "U": 0.96, "Eu": 0.0}, "threshold_shift_V": -0.977, "largest_force_left_eV_per_angstrom": 0.305, "dopants": {"Eu": {"effective_coordination_number": 5.4, "oxygen_bond_angstrom": 2.304, "share_of_its_oxygens_on_Si": 0.23, "share_of_its_oxygens_on_Hf": 0.62}, "U": {"effective_coordination_number": 4.54, "oxygen_bond_angstrom": 2.017, "share_of_its_oxygens_on_Si": 0.4, "share_of_its_oxygens_on_Hf": 0.3}}, "Si_O_Si_bridges": 43, "oxygens_on_one_Si": 10, "O_O_bonds": 0}, "structure_from_the_learned_potentials": {"cell_angstrom": [10.5, 10.5, 30.0], "elements": "O O O Si O Si Si Si Si O O O Si O O Si O O Si O Si O O Si O Si O Si O Si O O O O O Si O O Si O Si O O O O O O Si O O O O O O O Si O Si Si Si Si O Si O O O O O Si O O O O Hf O Hf Hf O O O O O O O O O Hf Hf O O O Hf O Hf O O O O Hf O Hf O O O Hf O Hf Hf O O O O Hf Hf Hf O Hf Hf O Hf O O O Hf Hf Hf O O O Hf O Hf O O O O O O O O Hf O O O U O O Eu O O Eu Eu O O O O O O O U Eu O O O Eu O Eu", "tags": "10100111100101111100001100001000111111010101001000010001111010110101010022122122122221112121112222212211211121221221111211112212122111212111122211111111111111111111111", "positions_angstrom": [[2.915, 5.269, 10.322], [8.64, 5.703, 7.716], [2.532, 9.94, 9.26], [5.654, 4.928, 6.906], [6.681, 10.021, 9.015], [6.015, 0.967, 9.299], [0.626, 4.158, 13.125], [3.391, 4.757, 11.801], [1.692, 4.804, 9.399], [6.353, 4.644, 8.352], [8.553, 8.902, 7.597], [0.501, 4.002, 14.695], [1.719, 0.686, 8.697], [7.97, 0.751, 12.512], [6.956, 2.16, 14.854], [8.38, 0.997, 10.946], [4.701, 1.095, 10.248], [9.514, 2.126, 10.872], [2.967, 1.622, 6.127], [2.766, 3.223, 5.816], [8.082, 9.222, 9.095], [2.188, 3.916, 8.185], [8.0, 7.83, 9.86], [0.532, 2.531, 10.888], [8.873, 7.211, 5.568], [7.969, 4.474, 8.562], [9.904, 9.843, 5.556], [2.728, 4.519, 6.77], [8.736, 6.156, 15.139], [0.227, 0.651, 6.097], [0.451, 7.987, 6.938], [4.494, 1.259, 5.634], [7.525, 3.216, 12.433], [8.936, 10.244, 10.082], [8.431, 4.612, 10.115], [2.178, 8.412, 9.505], [1.439, 1.611, 9.973], [6.207, 4.81, 14.168], [8.563, 2.838, 6.174], [3.88, 3.248, 11.635], [8.208, 5.837, 6.145], [7.167, 1.738, 10.137], [2.876, 1.287, 7.722], [5.526, 1.544, 12.759], [8.455, 3.114, 7.788], [5.592, 3.574, 6.04], [2.046, 5.009, 12.748], [9.53, 8.482, 6.384], [0.432, 0.506, 7.713], [6.58, 5.996, 6.098], [1.726, 0.815, 5.435], [0.587, 8.319, 9.68], [4.114, 5.325, 7.031], [0.811, 6.047, 8.724], [7.326, 1.817, 5.759], [6.019, 5.975, 13.037], [3.086, 0.854, 12.317], [4.324, 1.675, 11.724], [2.434, 10.46, 13.478], [1.43, 6.865, 7.472], [7.017, 1.895, 13.279], [1.761, 5.754, 6.321], [8.222, 4.469, 11.791], [0.592, 4.039, 10.25], [8.563, 4.352, 5.489], [0.352, 7.072, 12.21], [5.712, 1.647, 7.873], [2.872, 7.944, 10.898], [5.797, 2.002, 6.302], [1.131, 9.678, 12.877], [2.737, 7.598, 8.102], [9.898, 2.016, 5.793], [8.203, 3.051, 22.751], [9.677, 10.05, 24.136], [4.113, 6.372, 19.364], [9.678, 3.05, 24.136], [1.839, 8.3, 23.033], [6.998, 8.298, 20.983], [0.472, 4.798, 24.504], [2.952, 6.55, 22.748], [0.971, 2.713, 12.428], [5.673, 6.552, 22.554], [8.531, 1.301, 24.564], [3.28, 4.8, 24.562], [8.201, 6.553, 22.752], [0.127, 1.395, 16.659], [5.801, 2.836, 20.346], [2.956, 6.641, 16.201], [0.472, 8.301, 24.506], [6.589, 4.802, 20.72], [5.672, 10.05, 22.555], [6.146, 10.084, 20.349], [4.794, 6.134, 15.928], [0.114, 6.471, 20.333], [0.426, 3.049, 22.548], [5.721, 1.3, 24.511], [2.955, 3.05, 22.748], [8.532, 8.302, 24.565], [4.426, 3.049, 24.138], [9.441, 4.678, 20.347], [7.09, 1.302, 23.04], [3.279, 1.301, 24.561], [1.991, 5.019, 16.805], [7.03, 6.695, 18.914], [7.091, 4.801, 23.038], [4.651, 8.67, 20.125], [5.756, 6.771, 20.409], [2.898, 8.112, 19.328], [0.423, 10.049, 22.549], [3.869, 3.21, 20.107], [0.424, 6.551, 22.549], [8.533, 4.803, 24.564], [8.428, 8.321, 18.483], [7.088, 8.302, 23.041], [1.842, 4.799, 23.033], [1.61, 1.326, 20.942], [0.245, 3.046, 20.447], [2.939, 1.48, 19.309], [9.744, 1.32, 19.926], [4.423, 10.05, 24.139], [1.622, 8.274, 20.931], [1.454, 2.95, 18.859], [1.526, 6.62, 18.964], [7.992, 4.8, 18.825], [1.84, 1.301, 23.032], [9.677, 6.551, 24.136], [9.622, 8.273, 20.359], [5.721, 4.8, 24.508], [3.895, 3.25, 14.948], [4.424, 6.549, 24.138], [5.676, 3.05, 22.554], [6.984, 6.759, 15.622], [6.973, 1.324, 21.025], [1.652, 7.138, 14.805], [3.279, 8.3, 24.56], [6.962, 4.912, 16.822], [0.472, 1.301, 24.504], [4.841, 0.954, 19.663], [9.328, 3.732, 17.704], [9.478, 6.413, 18.351], [0.266, 9.993, 20.277], [2.951, 10.051, 22.749], [8.2, 10.051, 22.752], [5.72, 8.3, 24.513], [5.466, 3.837, 15.896], [6.223, 7.343, 13.827], [1.486, 4.792, 20.903], [8.863, 1.47, 17.899], [3.362, 9.033, 13.637], [2.866, 1.204, 17.367], [1.378, 10.155, 16.882], [9.735, 6.842, 10.334], [2.144, 0.652, 14.873], [7.421, 10.076, 18.832], [4.411, 3.7, 17.52], [10.044, 9.641, 18.22], [2.852, 8.296, 17.272], [4.52, 5.785, 12.352], [1.991, 10.04, 19.14], [2.007, 7.757, 12.816], [1.908, 2.655, 16.035], [7.081, 2.952, 18.808], [9.728, 4.715, 12.389], [7.253, 5.756, 11.978], [10.148, 5.294, 16.4], [7.646, 8.25, 16.677], [2.776, 4.72, 18.979]]}, "structure_after_r2SCAN": {"cell_angstrom": [10.5, 10.5, 30.0], "elements": "O O O Si O Si Si Si Si O O O Si O O Si O O Si O Si O O Si O Si O Si O Si O O O O O Si O O Si O Si O O O O O O Si O O O O O O O Si O Si Si Si Si O Si O O O O O Si O O O O Hf O Hf Hf O O O O O O O O O Hf Hf O O O Hf O Hf O O O O Hf O Hf O O O Hf O Hf Hf O O O O Hf Hf Hf O Hf Hf O Hf O O O Hf Hf Hf O O O Hf O Hf O O O O O O O O Hf O O O U O O Eu O O Eu Eu O O O O O O O U Eu O O O Eu O Eu", "tags": "10100111100101111100001100001000111111010101001000010001111010110101010022122122122221112121112222212211211121221221111211112212122111212111122211111111111111111111111", "positions_angstrom": [[2.924, 5.283, 10.326], [8.64, 5.703, 7.716], [2.53, 9.943, 9.257], [5.654, 4.928, 6.906], [6.681, 10.021, 9.015], [6.029, 0.974, 9.296], [0.66, 4.196, 13.128], [3.436, 4.797, 11.804], [1.701, 4.816, 9.397], [6.353, 4.644, 8.352], [8.553, 8.902, 7.597], [0.546, 4.033, 14.694], [1.719, 0.686, 8.697], [8.005, 0.754, 12.514], [7.024, 2.175, 14.873], [8.402, 0.999, 10.943], [4.728, 1.126, 10.256], [9.537, 2.124, 10.865], [2.967, 1.622, 6.127], [2.766, 3.223, 5.816], [8.082, 9.222, 9.095], [2.188, 3.916, 8.185], [8.017, 7.829, 9.862], [0.547, 2.546, 10.885], [8.873, 7.211, 5.568], [7.969, 4.474, 8.562], [9.904, 9.843, 5.556], [2.728, 4.519, 6.77], [8.813, 6.203, 15.088], [0.227, 0.651, 6.097], [0.451, 7.987, 6.938], [4.494, 1.259, 5.634], [7.585, 3.224, 12.461], [8.944, 10.237, 10.082], [8.43, 4.583, 10.116], [2.216, 8.41, 9.502], [1.448, 1.623, 9.967], [6.262, 4.856, 14.184], [8.563, 2.838, 6.174], [4.001, 3.32, 11.631], [8.208, 5.837, 6.145], [7.195, 1.739, 10.124], [2.876, 1.287, 7.722], [5.583, 1.559, 12.764], [8.455, 3.114, 7.788], [5.592, 3.574, 6.04], [2.089, 5.024, 12.746], [9.53, 8.482, 6.384], [0.432, 0.506, 7.713], [6.58, 5.996, 6.098], [1.726, 0.815, 5.435], [0.634, 8.295, 9.738], [4.114, 5.325, 7.031], [0.811, 6.047, 8.724], [7.326, 1.817, 5.759], [6.064, 6.014, 13.052], [3.11, 0.983, 12.316], [4.389, 1.735, 11.727], [2.528, 10.548, 13.477], [1.43, 6.865, 7.472], [7.071, 1.899, 13.294], [1.761, 5.754, 6.321], [8.251, 4.474, 11.793], [0.6, 4.049, 10.241], [8.563, 4.352, 5.489], [0.516, 7.148, 12.332], [5.712, 1.647, 7.873], [2.974, 7.956, 10.872], [5.797, 2.002, 6.302], [1.25, 9.705, 12.882], [2.737, 7.598, 8.102], [9.898, 2.016, 5.793], [8.166, 3.032, 22.78], [9.64, 10.031, 24.165], [4.109, 6.403, 19.353], [9.641, 3.031, 24.165], [1.802, 8.281, 23.062], [6.979, 8.273, 21.001], [0.435, 4.779, 24.532], [2.915, 6.531, 22.777], [0.983, 2.75, 12.422], [5.636, 6.533, 22.583], [8.494, 1.282, 24.593], [3.243, 4.781, 24.591], [8.164, 6.534, 22.781], [0.156, 1.44, 16.672], [5.764, 2.8, 20.401], [3.065, 6.667, 16.271], [0.435, 8.282, 24.535], [6.56, 4.78, 20.758], [5.635, 10.031, 22.584], [6.084, 10.059, 20.419], [4.899, 6.163, 15.965], [0.072, 6.454, 20.397], [0.389, 3.03, 22.577], [5.684, 1.281, 24.54], [2.918, 3.031, 22.776], [8.495, 8.283, 24.594], [4.389, 3.03, 24.167], [9.402, 4.647, 20.421], [7.053, 1.282, 23.069], [3.242, 1.282, 24.59], [1.976, 5.118, 16.796], [6.978, 6.666, 18.953], [7.054, 4.782, 23.067], [4.59, 8.637, 20.271], [5.717, 6.769, 20.456], [2.869, 8.117, 19.395], [0.386, 10.03, 22.578], [3.862, 3.178, 20.096], [0.387, 6.532, 22.578], [8.496, 4.784, 24.592], [8.377, 8.303, 18.6], [7.051, 8.283, 23.07], [1.804, 4.78, 23.062], [1.585, 1.309, 20.979], [0.211, 3.028, 20.483], [2.903, 1.446, 19.365], [9.726, 1.297, 20.009], [4.386, 10.031, 24.168], [1.597, 8.276, 20.983], [1.43, 2.898, 18.88], [1.475, 6.655, 19.028], [7.939, 4.785, 18.934], [1.803, 1.282, 23.061], [9.64, 6.532, 24.164], [9.609, 8.265, 20.402], [5.684, 4.781, 24.537], [4.064, 3.274, 14.891], [4.387, 6.53, 24.167], [5.639, 3.03, 22.583], [7.086, 6.792, 15.635], [6.944, 1.296, 21.048], [1.915, 7.272, 14.795], [3.242, 8.281, 24.589], [7.062, 4.944, 16.823], [0.435, 1.282, 24.532], [4.786, 0.918, 19.745], [9.288, 3.67, 17.867], [9.426, 6.382, 18.466], [0.245, 9.98, 20.338], [2.914, 10.032, 22.778], [8.163, 10.032, 22.781], [5.683, 8.281, 24.542], [5.566, 3.854, 15.915], [6.291, 7.385, 13.828], [1.44, 4.768, 20.935], [8.834, 1.39, 17.942], [3.521, 9.163, 13.558], [2.896, 1.129, 17.43], [1.333, 10.117, 16.862], [9.761, 6.834, 10.487], [2.229, 0.698, 14.882], [7.326, 10.012, 18.879], [4.28, 3.723, 17.394], [9.979, 9.66, 18.286], [2.903, 8.277, 17.348], [4.54, 5.847, 12.389], [1.942, 10.018, 19.174], [2.202, 7.829, 12.821], [2.049, 2.689, 16.116], [6.926, 2.992, 18.791], [9.769, 4.78, 12.364], [7.272, 5.761, 11.966], [10.093, 5.222, 16.493], [7.746, 8.23, 16.733], [2.736, 4.734, 19.018]]}, "run_times": ["melt and quench of 2 cells with the learned potential PET-MAD, 64 runs (167 atoms): 3,577 to 6,317 s each on 4 vCPUs (AMD EPYC, Intel Xeon).", "r²SCAN relaxation in VASP, 128 runs (167 atoms): 1,064 to 16,756 s each on 16 vCPUs (AMD EPYC, Intel Xeon).", "HSE06 single point in VASP, 4 runs (167 atoms): 1,799 to 2,546 s each on 16 vCPUs (AMD EPYC)."]}